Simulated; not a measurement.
{"fragment": "AlH(CH3)", "formula": "AlCH4", "face": "D0₂₃-ZrAl₃(110)", "about": "Part of a network of reactions for the thermal atomic layer deposition of ZrAl3 on itself. The slab was cut from the crystal at rev-vdW-DF2's lattice (a = 4.007, c = 17.296 Å), and is 8.6 Å thick, with its lowest 57% of atoms held and Al outermost. In rev-vdW-DF2 it had the lowest surface energy of 26 endings of 5 low-index faces that aren't polar, each in its smallest cell, at chemical potentials midway between those of the film's equilibria with its two neighbouring solids. In rev-vdW-DF2's tests of this slab with Cl, CO and an adatom, a finer k-mesh than the energies' moved an energy of adsorption by up to 0.03 eV (1.9%), a wider cell (where the site was the same) by 0.01 eV (0.7%), and more held layers by 0.05 eV (3.6%), where the percentages are of those energies' mean size. The film is taken to be this form of the crystal, though it may grow in another, or be amorphous.", "method": "Plane-wave PAW DFT. rev-vdW-DF2 made the structures and vibrations, from starts that learned potentials proposed, and r²SCAN+rVV10, optB88-vdW and RPBE are single points on those structures. optB88-vdW is close kin to rev-vdW-DF2, so their agreement shows little, and RPBE has no dispersion, so it binds large fragments too weakly. A star marks what is adsorbed. Each fragment is alone in its cell on a clean face, where a film that grows is crowded and rough. Energies are electronic, with no zero-point energy unless they say so. The slab is Al66Zr18, with its lowest 48 atoms held, in a cell of 1.47 nm² by 25 Å, with a dipole correction. Its k-mesh is 2×2 shifted for structures and 3×3 shifted for energies, which are extrapolated from a Gaussian smearing of 0.2 eV. Each energy had a search for lower electronic states. rev-vdW-DF2's also tested for a magnet, and the other methods have spin only where it found one. Free molecules and solids were relaxed in rev-vdW-DF2 too, in cells and meshes of their own, and each method has one cutoff for them and the slab. Atoms count as bonded within 1.22 times the sum of their covalent radii plus 0.1 Å, and hollows of different stacking aren't told apart. Wavenumbers are with the slab held still, so by the reduced mass the stretch of a bond to one of its atoms is too low, by up to about half where that atom is much the lighter.", "search": "The learned potential PET-MAD relaxed 40 starts, which were made by docking it at random sites. It then tried 16 changes to the lowest. Another learned potential relaxed 96 more starts. DFT relaxed 5 of the proposed structures.", "known_errors": ["Against 9 binding energies of H, O and small molecules on Ru, Rh and Ir, derived from measurements, the mean absolute error was 0.33 eV (29% of the mean size) in rev-vdW-DF2, 0.49 (43%) in r²SCAN+rVV10, 0.33 (29%) in optB88-vdW and 0.29 (25%) in RPBE. In rev-vdW-DF2, all of them were too strong. RPBE's error is mostly that of NH₃ and two alkanes, which it binds too weakly or not at all. In rev-vdW-DF2, 7 differences between them of over 0.2 eV (0.61 on average) were 25% off, and 100% had the right sign. So rev-vdW-DF2 missed our pass mark (0.2 eV and 25%, with differences under 50% off and 85% right in sign). Trends between faces are barely tested. No measured case had a halogen, a precursor or a large ligand, or was on Mo or a compound.", "In all 26 whole reactions that were checked against tabulated enthalpies (of metal halides, carbonyls and RuO₄), all four methods put the way from the gaseous precursor to the film too far uphill, by a mean 1.6 to 1.9 eV a molecule (47% to 57% of the mean size). Their spread doesn't show this error, and how it's shared among the steps is unknown.", "A random 75 early fragments were searched again, about three times as hard and from another seed. In rev-vdW-DF2 that found a state over 0.1 eV lower (3% of a mean formation energy) in 6 of them, by at most 0.8 eV. The larger ones among them had had about 50 to 65 starts on PET-MAD, where later ones have 112."], "first_starts_that_became_something_else_on_PET-MAD": {"Al(CH3)* + H*": 2, "AlH* + CH3*": 1}, "formation_energy_eV": {"reaction": "Al(solid) + CH4(g) → AlH(CH3)*", "rev-vdW-DF2": -0.18, "r²SCAN+rVV10": -0.2, "optB88-vdW": -0.26, "RPBE": 0.13, "range": "0.39 eV, 203% of their mean size (0.08 eV without RPBE)", "signs": "differ, but only by RPBE's"}, "in_rev-vdW-DF2": {"bonded": "Al to 3 Al and 1 Zr; H to 1 Al", "bonds_to_the_slab_Å": {"Al1–Al(s)": [2.66, 2.91, 3.07], "Al1–Zr(s)": [2.79], "H6–Al(s)": [1.72]}, "own_bonds_Å": {"Al1–C2": 1.97, "C2–H3": 1.1, "C2–H4": 1.1, "C2–H5": 1.1, "Al1–H6": 1.86}, "bader_charge_e": -0.56, "bader_charges_e": {"Al1": 1.01, "C2": -0.72, "H3": -0.0, "H4": 0.01, "H5": 0.01, "H6": -0.86}, "work_function_eV": {"clean": 4.21, "with_it": 4.2}, "d_band_centre_of_the_bonded_atoms_when_clean_eV": 1.24, "largest_move_of_a_slab_atom_Å": 0.14, "wavenumbers_cm-1": "53 83 99 122 184 207 523 616 622 639 951 1168 1381 1394 1397 2931 3006 3015", "poses_and_their_eV_above_it_on_the_structures_mesh": [["Al to 3 Al and 1 Zr; H to 1 Al", 0.0], ["Al to 3 Al and 1 Zr; H to 1 Al", 0.02], ["Al to 4 Al; H to 1 Al", 0.39]], "structure_Å": "Al1 0.00 0.00 1.28; C2 0.73 -0.16 3.10; H3 1.82 -0.03 3.10; H4 0.29 0.59 3.77; H5 0.51 -1.16 3.52; H6 -1.80 0.16 1.69; Zr(s) 0.23 0.10 -1.49; Al(s) -0.28 2.61 0.01; Al(s) -2.32 0.58 0.11; Al(s) 0.81 -2.51 -0.30"}, "run_times": ["a search for a fragment's poses with the learned potential PET-MAD (90 atoms): 244 s on 16 vCPUs (Intel Xeon).", "relaxations with a learned potential, and not DFT (90 atoms): 17 s on one shared H100.", "rev-vdW-DF2 relaxation of a slab, 6 runs (84 to 90 atoms): 34 to 255 s each on 16 vCPUs (AMD EPYC, Intel Xeon).", "rev-vdW-DF2 single point on a slab, with a search for lower electronic states, 3 runs (84 to 90 atoms): 63 to 464 s each on 16 vCPUs (AMD EPYC, Intel Xeon).", "r²SCAN+rVV10 single point on a slab, with a search for lower electronic states, 2 runs (84 to 90 atoms): 99 to 315 s each on 16 vCPUs (AMD EPYC, Intel Xeon).", "optB88-vdW single point on a slab, with a search for lower electronic states, 2 runs (84 to 90 atoms): 53 to 56 s each on 16 vCPUs (AMD EPYC).", "RPBE single point on a slab, with a search for lower electronic states, 2 runs (84 to 90 atoms): 31 to 41 s each on 16 vCPUs (AMD EPYC).", "rev-vdW-DF2 force constants of an adsorbate by finite differences in the DFT code (90 atoms): 689 s on 16 vCPUs (Intel Xeon)."]}